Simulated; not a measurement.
{"series": "Ions by the loss of Cl from InClBrₙ, in the gas", "what_changes": "the number of Br ligands, n", "about": "These values are gathered from the members' own records, and the series may have further members that aren't given here. A pair of members is compared in the methods that have both. The methods disagree on it if two put it in opposite orders, each by more than any stated margin, and it's otherwise too close to tell if one is within that margin. Signs are counted likewise. A percentage is null where the mean size is within the margin. Agreement between methods doesn't show that they're right.", "quantities": [{"quantity": "the threshold at 0 K of dissociative attachment, with the electron on what is lost, in eV", "methods_and_checks": ["A threshold is the least energy that an electron has to bring for the parts at rest, with no barrier or resonance calculated, and a negative one means that the step gives out energy. Single points in PySCF, in a triple-zeta basis with diffuse functions (quadruple zeta for CCSD(T)), on ωB97X-D3(BJ) structures, with a shared spin–orbit shift and, unless the value is vertical, zero-point energy. A member may never have been made. Each ion has the lowest form that any start reached. Other isomers weren't searched for, and may lie lower. Thresholds of attachment aren't checked against measurements."], "members": [{"member": "e⁻ + InClBr → InBr + Cl⁻", "ωB97M-V": -1.65, "PBE0-D3(BJ)": -1.54, "r²SCAN-D4": -1.47, "B2GP-PLYP-D3(BJ)": -1.69, "CCSD(T)": -1.7}, {"member": "e⁻ + InClBr2 → InBr2 + Cl⁻", "ωB97M-V": 0.08, "PBE0-D3(BJ)": 0.04, "r²SCAN-D4": 0.0, "B2GP-PLYP-D3(BJ)": 0.05, "CCSD(T)": 0.12}], "agreement": {"margin": 0.05, "all methods": {"on_each_member's_sign": {"agree": 1, "disagree": 0, "too_close_to_tell": 1}, "on_each_pair's_order": {"agree": 1, "disagree": 0}}, "PBE0-D3(BJ) against ωB97M-V": {"on_each_member's_sign": {"agree": 1, "disagree": 0, "too_close_to_tell": 1}, "on_each_pair's_order": {"agree": 1, "disagree": 0}, "mean_difference": 0.035, "mean_absolute_difference_as_percent_of_the_mean_size": 8.7, "mean_absolute_difference_in_changes_between_members_as_percent_of_their_mean_size": 8.7}, "r²SCAN-D4 against ωB97M-V": {"on_each_member's_sign": {"agree": 1, "disagree": 0, "too_close_to_tell": 1}, "on_each_pair's_order": {"agree": 1, "disagree": 0}, "mean_difference": 0.05, "mean_absolute_difference_as_percent_of_the_mean_size": 15.0, "mean_absolute_difference_in_changes_between_members_as_percent_of_their_mean_size": 15.0}, "B2GP-PLYP-D3(BJ) against ωB97M-V": {"on_each_member's_sign": {"agree": 1, "disagree": 0, "too_close_to_tell": 1}, "on_each_pair's_order": {"agree": 1, "disagree": 0}, "mean_difference": -0.035, "mean_absolute_difference_as_percent_of_the_mean_size": 4.0, "mean_absolute_difference_in_changes_between_members_as_percent_of_their_mean_size": 0.6}, "CCSD(T) against ωB97M-V": {"on_each_member's_sign": {"agree": 2, "disagree": 0}, "on_each_pair's_order": {"agree": 1, "disagree": 0}, "mean_difference": -0.005, "mean_absolute_difference_as_percent_of_the_mean_size": 5.2, "mean_absolute_difference_in_changes_between_members_as_percent_of_their_mean_size": 5.2}}}, {"quantity": "the threshold at 0 K of dissociative ionisation, in eV", "methods_and_checks": ["A threshold is the least energy that an electron has to bring for the parts at rest, with no barrier or resonance calculated, and a negative one means that the step gives out energy. Single points in PySCF, in a triple-zeta basis with diffuse functions (quadruple zeta for CCSD(T)), on ωB97X-D3(BJ) structures, with a shared spin–orbit shift and, unless the value is vertical, zero-point energy. A member may never have been made. Each ion has the lowest form that any start reached. Other isomers weren't searched for, and may lie lower. The check that follows covers only the members that are marked as within it. On 16 measured thresholds of dissociative ionisation (of halomethanes, three hydrides and three carbonyls), ωB97M-V is off by a mean of 0.25 eV (2.1%), which passes the limit of 3% that was set beforehand, as do its trends."], "members": [{"member": "e⁻ + InClBr → InBr⁺ + Cl + 2 e⁻", "ωB97M-V": 11.15, "PBE0-D3(BJ)": 11.13, "r²SCAN-D4": 11.27, "B2GP-PLYP-D3(BJ)": 11.04, "CCSD(T)": 11.09}, {"member": "e⁻ + InClBr2 → InBr2⁺ + Cl + 2 e⁻", "ωB97M-V": 11.46, "PBE0-D3(BJ)": 11.39, "r²SCAN-D4": 11.5, "B2GP-PLYP-D3(BJ)": 11.36, "CCSD(T)": 11.45}], "agreement": {"margin": 0.05, "all methods": {"on_each_member's_sign": {"agree": 2, "disagree": 0}, "on_each_pair's_order": {"agree": 1, "disagree": 0}}, "PBE0-D3(BJ) against ωB97M-V": {"on_each_member's_sign": {"agree": 2, "disagree": 0}, "on_each_pair's_order": {"agree": 1, "disagree": 0}, "mean_difference": -0.045, "mean_absolute_difference_as_percent_of_the_mean_size": 0.4, "mean_absolute_difference_in_changes_between_members_as_percent_of_their_mean_size": 16.1}, "r²SCAN-D4 against ωB97M-V": {"on_each_member's_sign": {"agree": 2, "disagree": 0}, "on_each_pair's_order": {"agree": 1, "disagree": 0}, "mean_difference": 0.08, "mean_absolute_difference_as_percent_of_the_mean_size": 0.7, "mean_absolute_difference_in_changes_between_members_as_percent_of_their_mean_size": 25.8}, "B2GP-PLYP-D3(BJ) against ωB97M-V": {"on_each_member's_sign": {"agree": 2, "disagree": 0}, "on_each_pair's_order": {"agree": 1, "disagree": 0}, "mean_difference": -0.105, "mean_absolute_difference_as_percent_of_the_mean_size": 0.9, "mean_absolute_difference_in_changes_between_members_as_percent_of_their_mean_size": 3.2}, "CCSD(T) against ωB97M-V": {"on_each_member's_sign": {"agree": 2, "disagree": 0}, "on_each_pair's_order": {"agree": 1, "disagree": 0}, "mean_difference": -0.035, "mean_absolute_difference_as_percent_of_the_mean_size": 0.3, "mean_absolute_difference_in_changes_between_members_as_percent_of_their_mean_size": 16.1}}}, {"quantity": "the threshold at 0 K of dissociative attachment, with the electron on what remains, in eV", "methods_and_checks": ["A threshold is the least energy that an electron has to bring for the parts at rest, with no barrier or resonance calculated, and a negative one means that the step gives out energy. Single points in PySCF, in a triple-zeta basis with diffuse functions (quadruple zeta for CCSD(T)), on ωB97X-D3(BJ) structures, with a shared spin–orbit shift and, unless the value is vertical, zero-point energy. A member may never have been made. Each ion has the lowest form that any start reached. Other isomers weren't searched for, and may lie lower. Thresholds of attachment aren't checked against measurements."], "members": [{"member": "e⁻ + InClBr → InBr⁻ + Cl", "ωB97M-V": 1.4, "PBE0-D3(BJ)": 1.39, "r²SCAN-D4": 1.46, "B2GP-PLYP-D3(BJ)": 1.32, "CCSD(T)": 1.29}, {"member": "e⁻ + InClBr2 → InBr2⁻ + Cl", "ωB97M-V": 0.36, "PBE0-D3(BJ)": 0.35, "r²SCAN-D4": 0.38, "B2GP-PLYP-D3(BJ)": 0.23, "CCSD(T)": 0.28}], "agreement": {"margin": 0.05, "all methods": {"on_each_member's_sign": {"agree": 2, "disagree": 0}, "on_each_pair's_order": {"agree": 1, "disagree": 0}}, "PBE0-D3(BJ) against ωB97M-V": {"on_each_member's_sign": {"agree": 2, "disagree": 0}, "on_each_pair's_order": {"agree": 1, "disagree": 0}, "mean_difference": -0.01, "mean_absolute_difference_as_percent_of_the_mean_size": 1.1, "mean_absolute_difference_in_changes_between_members_as_percent_of_their_mean_size": 0.0}, "r²SCAN-D4 against ωB97M-V": {"on_each_member's_sign": {"agree": 2, "disagree": 0}, "on_each_pair's_order": {"agree": 1, "disagree": 0}, "mean_difference": 0.04, "mean_absolute_difference_as_percent_of_the_mean_size": 4.5, "mean_absolute_difference_in_changes_between_members_as_percent_of_their_mean_size": 3.8}, "B2GP-PLYP-D3(BJ) against ωB97M-V": {"on_each_member's_sign": {"agree": 2, "disagree": 0}, "on_each_pair's_order": {"agree": 1, "disagree": 0}, "mean_difference": -0.105, "mean_absolute_difference_as_percent_of_the_mean_size": 11.9, "mean_absolute_difference_in_changes_between_members_as_percent_of_their_mean_size": 4.8}, "CCSD(T) against ωB97M-V": {"on_each_member's_sign": {"agree": 2, "disagree": 0}, "on_each_pair's_order": {"agree": 1, "disagree": 0}, "mean_difference": -0.095, "mean_absolute_difference_as_percent_of_the_mean_size": 10.8, "mean_absolute_difference_in_changes_between_members_as_percent_of_their_mean_size": 2.9}}}]}